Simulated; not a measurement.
{"formula": "LaInTe2", "space_group": "R-3m", "property": "relaxed structure and formation energy", "method": {"name": "r²SCAN+rVV10", "program": "dft"}, "notes": ["A learned potential took the relaxation's first steps, and DFT finished it. No distortion of lower symmetry was looked for, except any that an order of spins or orbitals brings, so the crystal may be unstable against one.", "The values with spin–orbit coupling rest on a further run, with no atom moved. All the others leave it out.", "The hull is built from a list of measured and predicted phases of these elements, in the same method. Most of those were relaxed by a learned potential and then loosely by DFT, which in a few left the potential's cell as it was.", "The formation energy is relative to double hcp La, fcc In and trigonal Te."], "caution": "Some of these results are doubtful; see the notes after them.", "values": {"formation_energy_eV_per_atom": -1.216, "energy_above_hull_meV_per_atom": 113, "cohesive_energy_eV_per_atom": 4.19, "band_gap_eV": 0.48, "gap_is_direct": false, "least_direct_gap_eV": 1.37, "density_g_per_cm3": 5.79, "volume_Å3_per_atom": 36.5, "magnetic_order": "none", "formation_energy_with_spin_orbit_eV_per_atom": -1.208, "band_gap_with_spin_orbit_eV": 0.44, "least_direct_gap_with_spin_orbit_eV": 1.32, "dimensions_of_bonding": 3, "is_polar": false, "nearest_neighbours_Å": {"La–Te": 3.23, "In–Te": 3.41}, "neighbours": {"La": "6 Te at 3.23 Å [LaTe₆ octahedron]", "In": "6 Te at 3.41 Å [InTe₆ octahedron, angles 84 to 96°]", "Te": "3 La at 3.23 Å and 3 In at 3.41 Å"}, "lowest_mixture_of_other_formulas": [{"formula": "La2Te3", "space_group": "Pnma", "share_of_atoms": 0.625, "formation_energy_eV_per_atom": -1.885, "structure_is_by_analogy": true}, {"formula": "In4Te3", "space_group": "Pnnm", "share_of_atoms": 0.292, "formation_energy_eV_per_atom": -0.377, "structure_is_from": "the Materials Project"}, {"formula": "In", "share_of_atoms": 0.083}], "energy_above_that_mixture_meV_per_atom": 72}, "structure": {"cell": {"a": 4.586, "c": 24.047}, "sites": [["La", "3a", 0, 0, 0], ["In", "3b", 0, 0, 0.5], ["Te", "6c", 0, 0, 0.2563]], "relaxed_in": "r²SCAN+rVV10", "before_relaxation": {"source": "a calculated one from the Alexandria database", "space_group": "R-3m", "cell": {"a": 4.624, "c": 24.286}, "sites": [["La", "3a", 0, 0, 0], ["In", "3b", 0, 0, 0.5], ["Te", "6c", 0, 0, 0.2575]]}}, "notes_on_the_results": {"notes": ["With a gap as narrow as this crystal's, r²SCAN+rVV10 can put the wrong valley lowest, as it does in Ge.", "Through its 6 Te, La shares edges with 6 La and 6 In, and corners with 6 In. Through its 6 Te, In shares edges with 6 La and 6 In, and corners with 6 La.", "The crystal lies 113 meV per atom above another structure of this formula, one from Alexandria in space group Amm2. That structure has a formation energy of −1.328 eV per atom and 31.0 Å³ per atom, and is listed with 4 atoms in its primitive cell. On its own mesh of k-points, that structure's gap is 0.3 eV in r²SCAN+rVV10 (a full calculation, which looks between those k-points, may find it up to 1 eV narrower, or closed).", "No moments survive from a start with parallel spins.", "The band gap is indirect, from the zone-boundary point k = (0, 0, 1.5) to the zone-boundary point k = (0, 0.5, 1). The least direct gap lies at a point near k = (0.01, 0.03, 1.5). Here k is in the reciprocal axes of the conventional cell.", "In r²SCAN+rVV10, a gap as narrow as this crystal's is often half the real one, or less."], "on_the_method": {"known_error": "On compounds with a large volume per atom in our tests, it missed measured formation enthalpies by 0.06 eV per atom and volumes by 1.7% on average. Its competing phases and elements may have used any of our builds. Put on one zero, their energies agreed within 0.13 meV per atom in nine of ten, but about one magnetic run in fifty ended in another state."}}, "run_times": {"relaxation_and_ground_state": ["The learned potential PET-MAD, first guess at the structure, which DFT may not use (4 atoms): 15 s on 4 vCPUs (AMD EPYC).", "r²SCAN+rVV10 single point, 3 runs (4 atoms): from 4 s (100 k-points) to 6 s (256 k-points) on 4 vCPUs (AMD EPYC), summing to 16 s.", "r²SCAN+rVV10 relaxation, 3 runs (4 atoms): from 8 s (256 k-points, 2 steps) to 13 s (196 k-points, 5 steps) on 4 vCPUs (AMD EPYC), summing to 30 s.", "r²SCAN+rVV10 single point with band energies, 3 runs (4 atoms, 196 k-points): from 6 s (bands at 8 k-points) to 13 s (bands at 98 k-points) on 4 vCPUs (AMD EPYC), summing to 26 s.", "r²SCAN+rVV10+SOC single point with band energies (4 atoms, 100 k-points, bands at 11 k-points): 10 s on 4 vCPUs (AMD EPYC).", "Together these used 6.5 vCPU-minutes."]}}